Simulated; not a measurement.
{"property": "adsorption energy", "adsorbate": "NH", "adsorbate_name": "imidogen", "adsorbate_formula": "HN", "surface": "bare cubic TaN(100), distorted", "series": ["Adsorption of NHx on bare cubic TaN(100), distorted, changing the number of H"], "definition": "The energy of the slab with one adsorbate, less those of the relaxed clean slab and the free adsorbate, so that a negative one means binding. It has no zero-point, thermal or spin–orbit term.", "method": "Plane-wave PAW DFT, with a dipole correction and Gaussian smearing of 0.2 eV, extrapolated to none. r²SCAN+rVV10 relaxed the slabs at a cutoff of 570 eV with a Γ-centred 3×3 mesh. rev-vdW-DF2, vdW-DF2 and RPBE each relaxed the lowest structure and its references again, with no search of its own (so a looser form may be lower in it) and with the slab scaled to its own lattice, at 510 eV (570 for vdW-DF2). The free adsorbate is in a box, at Γ with 0.01 eV of smearing. The DFT code's cutoffs are the middle of a smooth edge, and its single points have its search for lower electronic states. The slab's runs have no spin, and that with the adsorbate was tested for a magnetic state.", "slab": "The slab was cut from the bulk crystal, with 3 atomic layers. The lowest is held at the bulk's places. The best arrangements from annealing with the learned potential PET-MAD-S were at most 0.01 eV lower in DFT. Its cell has 48 Ta and 48 N, and one adsorbate on one side, which is 0.65 per nm².", "search": "The learned potential PET-MAD with D3 and another learned potential proposed poses from 208 starts and 24 further moves. DFT took a few steps in 7 trials, and went on to relax 2. The search was for the whole molecule, and didn't look for its reactions, whose products may lie much lower. Starts were put in contact, so a barrier may lie between the gas and a structure here.", "known_errors": "Against 5 measured energies of small molecules on RuO₂, IrO₂ and TiN, r²SCAN+rVV10 failed our check. It missed them by 0.47 eV on average (41% of their mean), mostly binding too strongly. The other methods' errors in the energies were 31% in rev-vdW-DF2, 17% in vdW-DF2 and 36% in RPBE. Against the RPA on its own structures, on Cu, Ru, Mo and TiN, r²SCAN+rVV10 bound molecules more strongly by 0.42 eV on average (44%, in 38 cases), and atoms and radicals by 0.45 eV (12%, in 17). rev-vdW-DF2 did so by 21% and 13%. In 70 random cases, two searches that were at least as thorough as this one differed by over 0.05 eV in five (by up to 1.2 eV, or about 50%), and in a sixth only one of them found a minimum with the molecule whole. So a lower structure is missed in a few per cent or more. In 25 cases, 1.3 to 2 times the area moved the energy by 0.02 eV on average (1%), and 0.19 at most. On ten metallic faces two more held layers moved CO's and O's energies by 0.06 eV on average (2%), and by 0.13 at most. ", "notes": ["Real cubic TaN has vacancies. This perfect, thin slab distorts, which lifts one top N in four and lowers the energy by about 0.17 eV for each top Ta. That pattern is this cell's, not a measured one, and an adsorbate can change it.", "The energies here count from a higher, metastable form."], "adsorption_energy_eV": {"r²SCAN+rVV10": -5.2, "rev-vdW-DF2": -5.22, "vdW-DF2": -5.17, "RPBE": -4.82}, "agreement": "The 4 functionals agree on the sign. They span 0.40 eV, or 8% of r²SCAN+rVV10's value.", "in_r²SCAN+rVV10": {"geometry": {"about": "A bond here is a distance within 0.4 Å of the sum of two covalent radii, or 0.3 Å with H.", "binding": "Its N is bonded to 1 Ta of the surface.", "bonds_to_the_surface": {"adsorbate N to surface Ta (which had 5 N among its neighbours)": {"ang": [1.76], "bond_index_ICOBI": [2.12]}}, "height_of_its_lowest_N_over_the_outermost_N_ang": 1.99, "its_most_changed_bonds_free_and_adsorbed_ang": {"N–H": [[1.04, 1.007]]}, "largest_move_in_the_slab_but_for_H_ang": {"Ta": 0.65}, "shortest_distance_to_its_periodic_images_ang": 12.39}, "parts_of_the_energy_eV": {"straining_the_slab": 1.87, "straining_the_adsorbate": 0.03, "joining_the_two_in_those_shapes": -7.1}, "rVV10's_term_within_the_whole_eV": -0.06, "bader_charges_e": {"net_on_the_adsorbate's_atoms": -0.87, "at_its_closest_bonds_before_and_after": {"adsorbate N": [-0.32, -1.28], "surface Ta (which had 5 N among its neighbours)": [1.81, 2.47]}}, "dipole_of_the_free_adsorbate_debye": 1.52, "work_function_clean_and_covered_eV": [3.35, 3.38], "d_band_centre_of_the_clean_site_from_the_fermi_level_eV": {"Ta": 0.54}, "moments_muB": {"free_adsorbate": 2.0, "clean_slab": 0.0, "slab_with_the_adsorbate": 0.0, "of_which_on_the_adsorbate_by_hirshfeld": 0.0}, "vibrations": {"about": "Harmonic and unscaled. The slab is fixed. Modes against the surface are rough, and those under 100 cm⁻¹ aren't listed.", "free_per_cm": [3262], "adsorbed_per_cm": [3642, 915, 554, 537, 191, 185], "change_of_zero_point_energy_on_adsorption_eV": 0.17}, "other_relaxed_structures": [{"binding": "Its N is bonded to 2 Ta of the surface.", "closest_bonds": ["adsorbate N to surface Ta (which had 5 N among its neighbours), 2.07 Å", "adsorbate N to surface Ta (which had 5 N among its neighbours), 2.07 Å"], "energy_from_the_same_zero_eV": -4.49}], "structure": {"about": "In Å, from the slab's nearest atom, with z along the outward normal.", "cell_ang": [[12.409, 0.0, 0.0], [0.0, 12.409, 0.0], [0.0, 0.0, 22.0]], "adsorbate": ["N 0.07 0.05 1.76", "H 0.13 0.09 2.77"], "nearest_atoms_of_the_slab": ["Ta 0.00 0.00 0.00", "N 1.49 1.53 -0.57", "N -1.56 -1.54 -0.38", "N 1.52 -1.56 -0.50", "N -1.58 1.51 -0.48", "Ta 3.20 -0.11 -0.62", "Ta -0.16 3.19 -0.65", "Ta -3.17 -0.10 -0.66", "Ta -0.14 -3.22 -0.67", "N -0.10 -0.12 -2.63"]}}, "as_the_other_functionals_relaxed_it": {"rev-vdW-DF2": {"lattice_longer_by_percent": 0.4, "bond_from_its_N_to_Ta_ang": 1.78}, "vdW-DF2": {"lattice_longer_by_percent": 2.9, "bond_from_its_N_to_Ta_ang": 1.79}, "RPBE": {"lattice_longer_by_percent": 1.2, "bond_from_its_N_to_Ta_ang": 1.78}}, "orbital_levels_from_the_vacuum_eV": {"about": "An empty level within 1.2 eV of the vacuum is left out.", "r²SCAN+rVV10": {"free_adsorbate": {"highest_filled": -8.48, "lowest_empty": -3.37}}}, "runs_below": "They are those on the slab with its adsorbate, and any that ran out of memory. The references' had like inputs, and are left out with their warnings. The first steps were stopped after six on purpose, which the DFT code can call a failure.", "run_times": ["run in the DFT code that needed more memory, 13 runs: 147 to 698 s each on 8 vCPUs (AMD EPYC, Intel Xeon).", "relaxations with a learned potential, and not DFT (98 atoms): 29 s on one shared H100.", "search for poses with the learned potential PET-MAD-S 1.6.0 and D3 (98 atoms): 576 s on 16 vCPUs (AMD EPYC).", "r²SCAN+rVV10 first steps from several poses in the DFT code, 2 runs (98 atoms): 1,426 to 2,075 s each on 16 vCPUs (Intel Xeon).", "r²SCAN+rVV10 relaxation, 2 runs (98 atoms): 292 to 413 s each on 16 vCPUs (AMD EPYC, Intel Xeon).", "r²SCAN+rVV10 forces at displaced structures, for vibrations, in the DFT code (98 atoms): 2,374 s on 16 vCPUs (Intel Xeon).", "run in the DFT code that needed more memory: 2,629 s on 16 vCPUs (Intel Xeon).", "r²SCAN+rVV10 single point (98 atoms): 2,284 s on 32 vCPUs (AMD EPYC).", "r²SCAN+rVV10 single point (98 atoms): 397 s on 16 vCPUs (AMD EPYC).", "rev-vdW-DF2 relaxation (98 atoms): 343 s on 16 vCPUs (AMD EPYC).", "rev-vdW-DF2 single point (98 atoms): 238 s on 16 vCPUs (Intel Xeon).", "vdW-DF2 relaxation (98 atoms): 907 s on 16 vCPUs (Intel Xeon).", "vdW-DF2 single point (98 atoms): 243 s on 16 vCPUs (Intel Xeon).", "RPBE relaxation (98 atoms): 561 s on 8 vCPUs (AMD EPYC).", "RPBE single point (98 atoms): 86 s on 16 vCPUs (AMD EPYC)."]}